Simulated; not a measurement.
{"fragment": "SiN(C(CH3)(NCH3))(CH3)", "formula": "SiC4H9N2", "face": "NiSi(111)", "about": "Part of a network of reactions for the thermal atomic layer deposition of NiSi on itself. The slab was cut from the crystal at rev-vdW-DF2's lattice (a = 5.156, b = 3.364, c = 5.600 Å), and is 8.2 Å thick, with its lowest 57% of atoms held and Ni and Si outermost. In rev-vdW-DF2 it had the lowest surface energy, by only 1 to 3%, of 39 endings of 9 low-index faces that aren't polar, each in its smallest cell, at chemical potentials midway between those of the film's equilibria with its two neighbouring solids. In rev-vdW-DF2's tests of this slab with Cl, CO and an adatom, a finer k-mesh than the energies' moved an energy of adsorption by up to 0.01 eV (0.8%), a wider cell (where the site was the same) by 0.009 eV (0.7%), and more held layers by 0.03 eV (2.3%), where the percentages are of those energies' mean size.", "method": "Plane-wave PAW DFT. rev-vdW-DF2 made the structures and vibrations, from starts that learned potentials proposed, and r²SCAN+rVV10, optB88-vdW and RPBE are single points on those structures. optB88-vdW is close kin to rev-vdW-DF2, so their agreement shows little, and RPBE has no dispersion, so it binds large fragments too weakly. A star marks what is adsorbed. Each fragment is alone in its cell on a clean face, where a film that grows is crowded and rough. Energies are electronic, with no zero-point energy unless they say so. The slab is Ni42Si48, with its lowest 51 atoms held, in a cell of 1.16 nm² by 27.5 Å, with a dipole correction. Its k-mesh is 2×2 shifted for structures and 3×3 shifted for energies, which are extrapolated from a Gaussian smearing of 0.2 eV. Each energy had a search for lower electronic states. rev-vdW-DF2's also tested for a magnet, and the other methods have spin only where it found one. Free molecules and solids were relaxed in rev-vdW-DF2 too, in cells and meshes of their own, and each method has one cutoff for them and the slab. Atoms count as bonded within 1.22 times the sum of their covalent radii plus 0.1 Å, and hollows of different stacking aren't told apart. Wavenumbers are with the slab held still, so by the reduced mass the stretch of a bond to one of its atoms is too low, by up to about half where that atom is much the lighter.", "search": "The learned potential PET-MAD relaxed 112 starts, which were made by docking it at random sites. It then tried 96 changes to the lowest. Another learned potential relaxed 144 more starts. DFT relaxed 5 of the proposed structures.", "known_errors": ["Against 9 binding energies of H, O and small molecules on Ru, Rh and Ir, derived from measurements, the mean absolute error was 0.33 eV (29% of the mean size) in rev-vdW-DF2, 0.49 (43%) in r²SCAN+rVV10, 0.33 (29%) in optB88-vdW and 0.29 (25%) in RPBE. In rev-vdW-DF2, all of them were too strong. RPBE's error is mostly that of NH₃ and two alkanes, which it binds too weakly or not at all. In rev-vdW-DF2, 7 differences between them of over 0.2 eV (0.61 on average) were 25% off, and 100% had the right sign. So rev-vdW-DF2 missed our pass mark (0.2 eV and 25%, with differences under 50% off and 85% right in sign). Trends between faces are barely tested. No measured case had a halogen, a precursor or a large ligand, or was on Mo or a compound.", "A random 75 early fragments were searched again, about three times as hard and from another seed. In rev-vdW-DF2 that found a state over 0.1 eV lower (3% of a mean formation energy) in 6 of them, by at most 0.8 eV. The larger ones among them had had about 50 to 65 starts on PET-MAD, where later ones have 112."], "first_starts_that_became_something_else_on_PET-MAD": {"[CH3][N]1[Si]2[N]([CH3])[C]12[CH3]*": 6, "Me-amd* + Si*": 5, "cyclo[C(CH3)(NCH3)N(CH3)Si]*": 3, "cyclo[C(CH3)N(CH3)SiN(CH3)]*": 2, "others": 2}, "formation_energy_eV": {"reaction": "4 CH4(g) + 2 NH3(g) + SiH4(g) → SiN(C(CH3)(NCH3))(CH3)* + 8.5 H2(g)", "rev-vdW-DF2": 1.98, "r²SCAN+rVV10": 2.24, "optB88-vdW": 2.05, "RPBE": 4.11, "range": "2.13 eV, 82% of their mean size (0.26 eV without RPBE)", "signs": "agree"}, "in_rev-vdW-DF2": {"bonded": "N to 1 Si; Si to 3 Ni and 3 Si", "bonds_to_the_slab_Å": {"N5–Si(s)": [1.87], "Si16–Si(s)": [2.33, 2.34, 2.61], "Si16–Ni(s)": [2.35, 2.4, 2.83]}, "own_bonds_Å": {"C1–N5": 1.47, "N5–C6": 1.34, "C6–C7": 1.5, "C6–N11": 1.34, "N11–C12": 1.47, "N11–Si16": 1.83}, "bader_charge_e": -0.31, "bader_charges_e": {"C1": 0.31, "N5": -1.38, "C6": 1.03, "C7": 0.02, "N11": -1.41, "C12": 0.31, "Si16": 0.53}, "work_function_eV": {"clean": 4.92, "with_it": 3.33}, "d_band_centre_of_the_bonded_atoms_when_clean_eV": -2.14, "largest_move_of_a_slab_atom_Å": 0.4, "poses_and_their_eV_above_it_on_the_structures_mesh": [["N to 1 Si; Si to 3 Ni and 3 Si", 0.0], ["N to 1 Si; Si to 2 Ni and 3 Si", 0.33]], "structure_Å": "C1 0.00 0.00 2.66; H2 0.43 -0.82 2.07; H3 -0.26 -0.40 3.64; H4 0.76 0.79 2.76; N5 -1.20 0.49 1.95; C6 -2.08 1.22 2.63; C7 -1.76 1.71 4.02; H8 -2.23 2.68 4.20; H9 -0.68 1.81 4.16; H10 -2.15 1.01 4.78; N11 -3.26 1.54 2.08; C12 -4.25 2.31 2.84; H13 -3.98 3.38 2.89; H14 -4.38 1.91 3.85; H15 -5.22 2.24 2.32; Si16 -3.66 1.07 0.36; Si(s) -1.19 0.25 0.10; Ni(s) -2.66 -0.67 -1.63; Ni(s) -2.21 1.95 -1.28; Si(s) -4.30 3.02 -0.78; Si(s) -4.66 -0.97 -0.13; Ni(s) -5.98 1.19 -0.25"}, "run_times": ["a search for a fragment's poses with the learned potential PET-MAD (106 atoms): 928 s on 16 vCPUs (Intel Xeon).", "relaxations with a learned potential, and not DFT (106 atoms): 25 s on one shared H100.", "rev-vdW-DF2 relaxation of a slab, 6 runs (90 to 106 atoms): 40 to 457 s each on 16 vCPUs (AMD EPYC, Intel Xeon).", "rev-vdW-DF2 single point on a slab, with a search for lower electronic states, 3 runs (90 to 106 atoms): 25 to 1,020 s each on 16 vCPUs (AMD EPYC, Intel Xeon).", "r²SCAN+rVV10 single point on a slab, with a search for lower electronic states, 2 runs (90 to 106 atoms): 141 to 171 s each on 16 vCPUs (AMD EPYC).", "optB88-vdW single point on a slab, with a search for lower electronic states, 2 runs (90 to 106 atoms): 38 to 70 s each on 16 vCPUs (AMD EPYC).", "RPBE single point on a slab, with a search for lower electronic states, 2 runs (90 to 106 atoms): 40 to 140 s each on 16 vCPUs (AMD EPYC, Intel Xeon).", "rev-vdW-DF2 force constants of an adsorbate by finite differences in the DFT code, 3 runs (106 atoms): 803 to 1,402 s each on 16 vCPUs (AMD EPYC, Intel Xeon)."]}